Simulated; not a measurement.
{"material": "amorphous SiO₂/largely crystalline HfO₂ with an oxide layer of 75% Ba and 25% Ta", "family": "dipole layers between amorphous silica and largely crystalline hafnia", "design": {"dopant": "Ta", "codopant": "Ba", "share": 75}, "added_cations_1e14_per_cm2": {"Ba": 5.44, "Ta": 1.81}, "method": "Learned potentials made this structure. NEP89 quenched the two films, and PET-MAD relaxed them, and then, with every mass set to 25 u, melted the middle of the stack at 5000 K, held it at 3200 K for 4.5 ps, cooled it to 1400 K in 9 ps and then to 100 K, and relaxed it. r²SCAN at 500 eV (PAW, Γ point, dipole correction) then relaxed it for up to 12 steps, towards 0.12 eV/Å. Atoms tagged 0 stayed where the potentials put them, and those tagged 2 moved as one body. The undoped stacks' and crystalline oxides' values were calculated beforehand in the DFT code, with the same PAW files. A threshold shift is the vacuum step of a blank, which is the same stack with a layer of HfO₂, less this stack's.", "check_against_measurements": "This method missed its check: for six elements, differences between mean shifts were 0.32 V off, where 0.25 was allowed and predicting no change gives 0.44. That supports a large change's direction, and not its size. The other quantities are unchecked. No measured shift was compared for Ba.", "limits": "There is no silicon channel, gate metal or fixed charge, and the layer was put at the interface by hand. The potentials have no explicit long-range electrostatics. PET-MAD's energies favour large dipoles more than r²SCAN's do, so it probably exaggerates differences between layers. The slab's free faces can set its gap. The melt's height is fixed by an assumed volume for each oxide, which the added thickness mostly repeats.", "note": "This is one small glass. Its step scatters from glass to glass by 0.6 to 1.2 V, depending on the layer, so only the mean of many is a prediction. A state's shares are as the DFT code divides it among the atoms, and another division would give other shares.", "zero_of_the_shifts": "The blank only adds HfO₂ to HfO₂, which should shift nothing, yet its vacuum step lies 0.26 ± 0.05 V from that of the stack with no layer, for an unknown cause. So the zero of these shifts is unsure by about that much, and those from the blank were mostly more negative than the measured ones.", "threshold_shift_of_all_cells_V": {"mean": -1.09, "standard_error": 0.079, "cells": 127, "mean_from_the_stack_with_no_layer": -0.825}, "r2SCAN": {"vacuum_step_hafnia_less_silica_eV": -0.472, "slab_gap_eV": 4.095, "highest_filled_state_shares": {"O": 0.94, "Si": 0.0, "Hf": 0.05, "Ta": 0.0, "Ba": 0.0}, "lowest_empty_state_shares": {"O": 0.66, "Si": 0.25, "Hf": 0.02, "Ta": 0.01, "Ba": 0.06}, "threshold_shift_V": -0.503, "largest_force_left_eV_per_angstrom": 0.109, "dopants": {"Ba": {"effective_coordination_number": 5.32, "oxygen_bond_angstrom": 2.69, "share_of_its_oxygens_on_Si": 0.56, "share_of_its_oxygens_on_Hf": 0.41}, "Ta": {"effective_coordination_number": 4.66, "oxygen_bond_angstrom": 1.911, "share_of_its_oxygens_on_Si": 0.1, "share_of_its_oxygens_on_Hf": 0.7}}, "Si_O_Si_bridges": 45, "oxygens_on_one_Si": 7, "O_O_bonds": 0}, "structure_from_the_learned_potentials": {"cell_angstrom": [10.5, 10.5, 30.0], "elements": "O O O O O O Si O Si Si Si O O O O O Si Si Si O O O O O O Si Si Si O O O Si O O O O Si O O O O Si O O O O Si Si O O Si Si O O Si O O O O O Si Si Si Si O O O Si O O O Si O O Hf O O Hf O Hf O O O Hf O Hf O O O O Hf O Hf Hf Hf Hf O O O O O O Hf O O O Hf O Hf O O O O Hf O O Hf Hf O O O Hf O O Hf O Hf O O O Hf Hf O O O Hf Hf O O O O Hf O O Ta O Ta O Ba Ba Ba O O O O O Ba Ba Ba O O O O", "tags": "1011100110110100010100100110001000010111100100001000111100111110010101012111221222212211122121112112112221111211222212122112211221112212211122211111111111111111111", "positions_angstrom": [[7.968, 2.682, 9.911], [5.072, 6.774, 6.597], [4.551, 6.906, 10.038], [8.165, 4.386, 12.015], [0.727, 8.84, 12.416], [7.881, 7.636, 6.26], [1.552, 8.604, 6.602], [5.595, 8.087, 13.636], [3.255, 5.829, 9.784], [4.148, 9.952, 6.435], [8.058, 0.366, 11.789], [4.688, 4.78, 13.311], [2.979, 3.093, 6.504], [3.515, 2.648, 12.351], [3.766, 5.393, 8.327], [9.77, 1.144, 8.692], [4.413, 2.364, 6.736], [6.758, 8.218, 12.566], [8.202, 1.289, 9.096], [3.456, 4.722, 10.919], [1.189, 4.68, 8.086], [5.832, 3.13, 6.428], [1.688, 0.803, 12.082], [2.469, 7.542, 7.467], [9.342, 5.638, 5.539], [0.515, 7.328, 13.067], [3.312, 1.075, 12.021], [9.357, 4.074, 5.986], [6.7, 7.83, 8.452], [0.802, 9.751, 7.466], [1.689, 6.348, 9.795], [0.252, 5.694, 8.947], [4.373, 0.968, 5.888], [9.897, 6.681, 7.947], [2.63, 5.498, 6.004], [7.322, 6.157, 10.276], [3.447, 0.871, 8.889], [7.458, 1.788, 12.281], [0.638, 9.901, 10.085], [5.789, 3.489, 11.196], [7.703, 6.914, 12.576], [7.42, 2.819, 6.708], [1.883, 1.278, 8.706], [0.127, 7.676, 14.642], [0.444, 3.66, 5.898], [4.423, 2.023, 8.324], [1.805, 4.212, 6.629], [0.62, 0.262, 8.705], [6.201, 8.428, 11.031], [3.784, 10.035, 8.028], [9.432, 7.019, 6.407], [6.34, 7.835, 6.874], [4.05, 0.136, 13.051], [9.707, 5.33, 10.106], [6.201, 7.253, 9.896], [0.166, 8.292, 17.161], [8.34, 2.939, 5.3], [7.462, 1.465, 7.641], [9.963, 6.448, 12.246], [3.735, 0.643, 10.476], [4.448, 3.961, 11.979], [8.627, 5.871, 11.363], [1.173, 8.121, 15.902], [3.541, 6.37, 7.052], [8.438, 3.956, 7.384], [7.801, 0.134, 10.183], [2.795, 9.296, 5.73], [7.358, 3.147, 11.339], [5.598, 9.187, 6.31], [9.655, 0.436, 12.087], [0.24, 7.899, 5.863], [0.552, 10.251, 11.659], [7.796, 3.041, 22.682], [6.475, 1.038, 20.676], [1.728, 6.481, 20.682], [10.35, 6.554, 19.806], [7.796, 10.042, 22.683], [3.958, 1.287, 23.179], [3.067, 3.162, 18.462], [1.292, 6.536, 24.274], [7.84, 1.289, 24.64], [10.324, 6.538, 22.881], [10.324, 3.038, 22.883], [7.159, 3.024, 20.676], [2.587, 4.787, 24.651], [1.293, 3.036, 24.275], [5.94, 9.728, 18.964], [1.928, 9.499, 15.586], [5.032, 5.634, 18.613], [7.84, 4.789, 24.638], [6.547, 3.036, 24.269], [6.615, 7.808, 20.426], [9.21, 4.787, 23.167], [2.904, 3.191, 20.424], [5.09, 6.431, 20.508], [2.009, 10.367, 20.53], [0.146, 1.287, 24.695], [3.863, 7.919, 21.085], [7.968, 6.661, 18.459], [5.4, 1.286, 24.7], [5.329, 2.987, 19.643], [8.399, 9.421, 18.773], [1.293, 10.036, 24.275], [0.146, 4.788, 24.697], [2.546, 6.54, 22.693], [2.235, 6.876, 16.112], [5.053, 3.559, 17.704], [9.089, 4.569, 21.087], [10.193, 3.084, 20.103], [10.322, 10.036, 22.884], [9.145, 1.686, 16.255], [6.629, 5.091, 20.782], [5.071, 10.037, 22.888], [6.547, 6.536, 24.268], [2.587, 1.29, 24.652], [5.4, 8.286, 24.7], [6.865, 8.217, 17.91], [9.21, 1.287, 23.167], [3.165, 10.369, 18.942], [2.545, 3.041, 22.692], [7.797, 6.541, 22.682], [8.308, 6.379, 20.417], [2.61, 6.626, 18.901], [2.588, 8.289, 24.649], [3.959, 8.286, 23.178], [0.484, 10.342, 19.18], [4.885, 0.875, 19.254], [5.4, 4.786, 24.7], [7.839, 8.288, 24.637], [1.243, 8.465, 20.654], [7.426, 9.752, 20.532], [10.228, 8.528, 19.131], [0.146, 8.286, 24.697], [5.071, 3.037, 22.888], [4.06, 4.856, 16.363], [6.547, 10.036, 24.269], [9.21, 8.287, 23.167], [6.849, 3.728, 16.796], [1.312, 1.852, 20.418], [8.212, 3.189, 19.042], [5.071, 6.536, 22.886], [3.958, 4.786, 23.179], [2.545, 10.043, 22.693], [10.486, 3.234, 18.111], [8.812, 3.315, 17.031], [1.261, 4.442, 20.568], [3.677, 6.439, 17.392], [1.947, 6.634, 13.091], [3.545, 8.304, 12.062], [4.7, 9.917, 15.454], [6.938, 5.525, 14.78], [3.747, 4.981, 21.09], [7.574, 9.665, 12.77], [9.27, 4.548, 15.778], [4.865, 7.824, 17.115], [4.945, 1.563, 17.333], [2.277, 4.656, 14.447], [1.492, 1.234, 17.363], [9.084, 9.95, 15.204], [7.215, 8.731, 16.107], [3.715, 1.287, 21.027], [8.996, 8.363, 21.036], [9.03, 1.614, 21.034]]}, "structure_after_r2SCAN": {"cell_angstrom": [10.5, 10.5, 30.0], "elements": "O O O O O O Si O Si Si Si O O O O O Si Si Si O O O O O O Si Si Si O O O Si O O O O Si O O O O Si O O O O Si Si O O Si Si O O Si O O O O O Si Si Si Si O O O Si O O O Si O O Hf O O Hf O Hf O O O Hf O Hf O O O O Hf O Hf Hf Hf Hf O O O O O O Hf O O O Hf O Hf O O O O Hf O O Hf Hf O O O Hf O O Hf O Hf O O O Hf Hf O O O Hf Hf O O O O Hf O O Ta O Ta O Ba Ba Ba O O O O O Ba Ba Ba O O O O", "tags": "1011100110110100010100100110001000010111100100001000111100111110010101012111221222212211122121112112112221111211222212122112211221112212211122211111111111111111111", "positions_angstrom": [[7.951, 2.677, 9.895], [5.072, 6.774, 6.597], [4.533, 6.897, 10.046], [8.087, 4.34, 11.991], [0.55, 8.657, 12.32], [7.881, 7.636, 6.26], [1.552, 8.604, 6.602], [5.646, 7.981, 13.55], [3.244, 5.818, 9.788], [4.148, 9.952, 6.435], [8.097, 0.342, 11.788], [4.672, 4.692, 13.251], [2.979, 3.093, 6.504], [3.414, 2.591, 12.283], [3.766, 5.393, 8.327], [9.77, 1.144, 8.692], [4.413, 2.364, 6.736], [6.815, 8.187, 12.508], [8.202, 1.289, 9.096], [3.439, 4.651, 10.853], [1.189, 4.68, 8.086], [5.832, 3.13, 6.428], [1.779, 0.516, 12.164], [2.469, 7.542, 7.467], [9.342, 5.638, 5.539], [0.541, 7.126, 12.953], [3.362, 0.991, 12.032], [9.357, 4.074, 5.986], [6.7, 7.83, 8.452], [0.802, 9.751, 7.466], [1.674, 6.341, 9.782], [0.252, 5.694, 8.947], [4.373, 0.968, 5.888], [9.897, 6.681, 7.947], [2.63, 5.498, 6.004], [7.276, 6.091, 10.256], [3.447, 0.871, 8.889], [7.476, 1.753, 12.272], [0.657, 9.865, 10.055], [5.73, 3.356, 11.147], [7.832, 6.938, 12.486], [7.42, 2.819, 6.708], [1.883, 1.278, 8.706], [0.18, 7.381, 14.541], [0.444, 3.66, 5.898], [4.423, 2.023, 8.324], [1.805, 4.212, 6.629], [0.62, 0.262, 8.705], [6.233, 8.412, 10.988], [3.784, 10.035, 8.028], [9.432, 7.019, 6.407], [6.34, 7.835, 6.874], [4.208, 0.14, 13.052], [9.662, 5.286, 10.04], [6.19, 7.217, 9.885], [0.277, 7.953, 17.021], [8.34, 2.939, 5.3], [7.462, 1.465, 7.641], [10.009, 6.142, 12.244], [3.746, 0.606, 10.462], [4.407, 3.88, 11.928], [8.613, 5.792, 11.334], [1.269, 7.798, 15.756], [3.541, 6.37, 7.052], [8.438, 3.956, 7.384], [7.816, 0.124, 10.175], [2.795, 9.296, 5.73], [7.309, 3.088, 11.325], [5.598, 9.187, 6.31], [9.702, 0.42, 12.036], [0.24, 7.899, 5.863], [0.547, 10.119, 11.649], [7.755, 2.564, 22.509], [6.443, 0.582, 20.524], [1.701, 5.991, 20.519], [10.328, 6.083, 19.64], [7.755, 9.565, 22.509], [3.917, 0.81, 23.006], [3.07, 2.631, 18.321], [1.251, 6.06, 24.101], [7.799, 0.812, 24.466], [10.283, 6.062, 22.707], [10.282, 2.561, 22.709], [7.135, 2.572, 20.508], [2.546, 4.31, 24.477], [1.252, 2.56, 24.102], [5.983, 9.333, 18.731], [2.035, 9.159, 15.398], [5.019, 5.183, 18.456], [7.798, 4.312, 24.464], [6.506, 2.559, 24.096], [6.602, 7.364, 20.179], [9.169, 4.311, 22.994], [2.874, 2.719, 20.27], [5.083, 5.97, 20.366], [2.02, 9.891, 20.348], [0.105, 0.81, 24.522], [3.852, 7.456, 20.913], [7.929, 6.104, 18.303], [5.359, 0.809, 24.527], [5.332, 2.545, 19.461], [8.415, 8.919, 18.552], [1.252, 9.559, 24.102], [0.105, 4.311, 24.523], [2.505, 6.063, 22.52], [2.298, 6.535, 15.925], [5.052, 3.133, 17.529], [9.053, 4.077, 20.909], [10.169, 2.597, 19.94], [10.281, 9.56, 22.71], [9.109, 1.343, 16.032], [6.608, 4.631, 20.63], [5.03, 9.56, 22.714], [6.506, 6.059, 24.095], [2.546, 0.813, 24.478], [5.358, 7.809, 24.527], [6.85, 7.685, 17.794], [9.169, 0.81, 22.994], [3.177, 9.914, 18.751], [2.504, 2.564, 22.518], [7.756, 6.064, 22.509], [8.3, 5.907, 20.253], [2.564, 6.151, 18.729], [2.546, 7.812, 24.476], [3.918, 7.81, 23.004], [0.478, 9.893, 19.029], [4.882, 0.444, 19.086], [5.359, 4.31, 24.527], [7.798, 7.811, 24.463], [1.245, 7.991, 20.487], [7.443, 9.341, 20.326], [10.249, 8.074, 18.985], [0.104, 7.809, 24.524], [5.03, 2.56, 22.714], [3.942, 4.38, 16.243], [6.506, 9.559, 24.096], [9.169, 7.81, 22.993], [6.835, 3.363, 16.612], [1.296, 1.378, 20.246], [8.18, 2.713, 18.863], [5.03, 6.059, 22.712], [3.917, 4.31, 23.005], [2.504, 9.566, 22.52], [10.467, 2.786, 17.961], [8.792, 2.941, 16.876], [1.228, 3.958, 20.396], [3.664, 5.986, 17.25], [2.014, 6.533, 12.92], [3.567, 8.301, 12.111], [4.737, 9.607, 15.467], [7.063, 5.373, 14.729], [3.709, 4.524, 20.908], [7.615, 9.627, 12.749], [9.294, 4.226, 15.688], [4.873, 7.366, 16.976], [4.99, 1.141, 17.157], [2.175, 4.43, 14.266], [1.493, 0.829, 17.205], [9.064, 9.495, 15.266], [7.296, 8.009, 15.959], [3.702, 0.816, 20.855], [8.975, 7.909, 20.851], [8.988, 1.109, 20.844]]}, "run_times": ["melt and quench of 2 cells with the learned potential PET-MAD, 64 runs (163 atoms): 2,052 to 5,131 s each on 4 vCPUs (AMD EPYC, Intel Xeon).", "r²SCAN relaxation, 128 runs (163 atoms): 124 to 1,197 s each on 16 vCPUs (AMD EPYC, Intel Xeon).", "HSE06 single point, 4 runs (163 atoms): 412 to 1,347 s each on 16 vCPUs (AMD EPYC, Intel Xeon)."]}